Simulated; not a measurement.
{"formula": "Ca4RhBi", "space_group": "C2/c", "property": "magnetic moments under pressure", "method": {"name": "r²SCAN, from cells of slightly less and more volume with the shape and atoms relaxed, at 0 K", "program": "dft", "known_error": "In our tests of r²SCAN on three strongly magnetic metals, the net moment's fall with pressure was within 12% of the measured one in two of them, but three times too small in YFe₂, and in 29 crystals whose d ln m/d ln V was 1 or more, another meta-GGA found no magnetic order in half, and typically differed by a factor of two in the rest."}, "notes": ["The values leave out spin–orbit coupling."], "caution": "The crystal's structure or ground state is in some doubt; see the notes after the results.", "structure": {"cell": {"a": 9.446, "b": 14.04, "c": 6.402, "beta": 118.51}, "sites": [["Ca", "8f", 0.1132, 0.1678, 0.0774], ["Ca", "8f", 0.2236, 0.4392, 0.3125], ["Rh", "4e", 0, 0.0014, 0.25], ["Bi", "4e", 0, 0.6338, 0.25]], "relaxed_in": "r²SCAN", "starting_structure": "a calculated one from the Alexandria database"}, "values": {"log_moment_slope_with_log_volume": -1.3, "hydrostatic_bulk_modulus_GPa": 27.3}, "ground_state": {"method": "r²SCAN", "program": "dft", "energy_above_hull_meV_per_atom": 41, "magnetic_order": "ferromagnetic", "kind_of_order_is_decided_in_this_method": false}, "notes_on_the_results": {"notes": ["With 2% less and more volume (steps of 0.02 in ln V), and the shape and atoms relaxed, in the same magnetic order, the pressure changes by +0.56 and −0.53 GPa, which is a bulk modulus of 27.3 GPa. Each 1% of volume changes a by 0.41%, b by 0.35% and c by 0.46%, and the angles too.", "The integral of the spin density's size, which is 0.12 μB per atom, changes by +2.49% when squeezed and by −2.69% when stretched, so d ln m/d ln V is −1.30. The net moment changes by +0.009 and −0.008 μB per formula unit.", "The remaining notes are on the crystal's structure and ground state.", "The magnetic order is undecided, since a rougher run with opposed spins, which are slight within the atomic spheres, ended near or below parallel spins and wasn't followed up. DFT often gives a metal weak moments that the real one lacks, so this one's may not be real."]}, "run_times": {"this_property": ["r²SCAN relaxation in a fixed cell, 10 runs (12 atoms, 288 k-points, spin-polarised): from 60 s to 3.9 min (both of those: 3 steps) on 16 vCPUs, summing to 17 min."]}}